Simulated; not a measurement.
{"formula": "PrCo2In", "space_group": "Pmma", "property": "magnetic ground state among collinear orders", "method": {"name": "r²SCAN", "program": "our DFT code", "known_error": "On metals of V to Ni other than oxides and halides in our tests, it told rightly whether a magnet has a net moment or is an antiferromagnet in 82 of 96, made strong magnets' net moments 14% too large on average, and gave moments to 13 of 22 that have no magnetic order. Its competing phases and elements may have used one too. Put on one zero, their energies agreed within 0.13 meV per atom in nine of ten, but about one magnetic run in fifty ended in another state."}, "notes": ["The moments are spins alone, and a site's is that within a sphere whose radius is about 0.4 of its atom's shortest bond.", "A label such as Co1 counts that element's sites, in the structure's order.", "Moments that are too large can reverse the polarisation's sign, as they do in iron.", "Pr is calculated as trivalent, with its 4f electrons held in the core, so their moment and levels are left out. Its PAW file is pslibrary's, regenerated with an added f projector that was set by agreement with VASP.", "r²SCAN puts the magnetic metals Cr, Fe and Co too low in energy beside many of their compounds, so one that has been made can seem unstable, most of all where that element is among its competing phases.", "In our tests r²SCAN made most magnetic metals' net moments too large, a few by over half. A weak moment can be several times too large, and even a large one may not be real."], "caution": "Some of these results are doubtful; see the notes after them.", "values": {"magnetic_order_without_4f_moments": "ferromagnetic", "kind_of_order_is_decided_in_this_method": false, "net_moment_without_4f_moments_μB_per_formula_unit": 3.7, "magnetisation_without_4f_moments_T": 0.55, "site_moments_without_4f_moments_μB": {"Co1": 2.03, "Co2": 1.86}, "spin_polarisation_at_fermi_level_percent_without_4f_moments": -5, "list_of_orders": [{"order": "parallel spins", "energy_meV_per_magnetic_atom": 0}, {"order": "spins opposed in none of the Co1–Co2 pairs at 2.45 Å, none of the Co2–Co2 pairs at 2.79 Å and all at 6.99 Å", "energy_meV_per_magnetic_atom": 2.3}, {"order": "spins opposed in 1/4 of the Co1–Co2 pairs at 2.45 Å, half of the Co2–Co2 pairs at 2.79 Å and half at 6.99 Å", "energy_meV_per_magnetic_atom": 136}, {"order": "spins opposed in all of the Co1–Co2 pairs at 2.45 Å, none of the Co2–Co2 pairs at 2.79 Å and none at 6.99 Å (1.2 to 1.6 μB on Co)", "energy_meV_per_magnetic_atom": 340}]}, "structure": {"cell": {"a": 5.172, "b": 4.034, "c": 7.543}, "sites": [["Pr", "2e", 0.25, 0, 0.3015], ["Co", "2b", 0, 0.5, 0], ["Co", "2e", 0.25, 0, 0.9304], ["In", "2f", 0.25, 0.5, 0.6714]], "relaxed_in": "r²SCAN", "starting_structure": "a calculated one from the Materials Project"}, "ground_state": {"method": "r²SCAN", "program": "our DFT code", "energy_above_hull_meV_per_atom": 89}, "notes_on_the_results": {"notes": ["By their coarse meshes of k-points, the list's energies can be several meV off.", "The polarisation is averaged over about 0.1 eV, and is negative since it favours the minority spin.", "The magnetic order is undecided, since the lowest states are too close to rank with confidence. One of them has opposed spins and no net moment, and the values are for another.", "This is the lowest state found from 19 collinear starts. The list's distances and energies, per Co, are from rougher runs with fewer k-points, on the structure relaxed from parallel spins. With the two compared states relaxed and with the full k-points, the best other state lies 1.7 meV per Co higher. The list leaves out further states, from +150 up."]}}